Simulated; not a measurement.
{"formula": "Tl2Ra3O6", "space_group": "I4/mmm", "property": "optical response and colour of a metal", "method": {"name": "r²SCAN", "program": "dft", "known_error": "In our tests on 21 metals, its reflectance near 633 nm missed the measured one by 4 percentage points in the median, but by 19 to 28 in copper, TiN and AuAl₂, and in an earlier test by 38 in VN."}, "notes": ["The spectrum is that of independent particles, without local fields or spin–orbit coupling. The free electrons' damping isn't calculated, but taken as 0.1 eV. The transitions between bands are smeared by 0.1 eV, and their lifetimes, which would smooth peaks and dips, are left out.", "A reflectance is a flat surface's at normal incidence, and the colour is that of its mirror reflection in daylight. They and ε are means over polarisations. The film is free-standing and has that mean ε, and the sunlight is AM1.5G. The sphere is far smaller than the wavelength, and a value for a range is a mean over photon energy. The dip is the lowest clear local minimum from 390 to 750 nm, and its place is only rough.", "The remaining notes are on the crystal's structure and ground state.", "Nearly all the compounds of Ra from which the hull is built are copies of like elements' compounds, so a missing competing phase is likelier than usual."], "caution": "Some of these results are doubtful; see the notes after them.", "structure": {"cell": {"a": 4.387, "c": 22.242}, "sites": [["Tl", "4e", 0, 0, 0.3981], ["Ra", "2a", 0, 0, 0], ["Ra", "4e", 0, 0, 0.1819], ["O", "4e", 0, 0, 0.3005], ["O", "8g", 0, 0.5, 0.0842]], "relaxed_in": "r²SCAN", "starting_structure": "a guess, made by putting other elements into another crystal's structure, with its cell estimated from like compounds, by learned potentials and a fit to DFT's volumes"}, "values": {"unscreened_plasma_energy_of_free_electrons_eV": null, "polarisation_of_plasmon_and_onset": "none, as they are those of the mean ε", "lowest_plasmon_eV": null, "interband_onset_eV": 0.91, "reflectance_percent": {"450 nm": 15, "550 nm": 17, "633 nm": 17, "650 nm": 17}, "permittivity_at_633_nm": {"ε1": 5.0, "ε2": 2.4}, "dip_in_reflectance": {"wavelength_nm": 440, "reflectance_percent": 15}, "interband_ε2": {"0.5 eV": 0.22, "0.75 eV": 0.3, "1 eV": 1.8, "1.25 eV": 2.3, "1.5 eV": 2.3, "2 eV": 2.4, "3 eV": 1.7, "5 eV": 2.3}, "colour_CIELAB": {"L*": 48, "a*": 1, "b*": 4, "C*": 4}, "sunlight_absorbed_by_an_opaque_piece_percent": 83, "daylight_through_a_10_nm_film_percent": 76, "width_of_hyperbolic_range_eV": 0.05, "absorption_of_a_small_sphere_in_water_um2_per_um3": {"400 to 700 nm": 7.7, "700 to 1350 nm": 3.7}, "mean_interband_ε2_from_800_to_2500_nm": 1.4}, "ground_state": {"method": "r²SCAN", "program": "dft", "energy_above_hull_meV_per_atom": 0, "magnetic_order": "none"}, "notes_on_the_results": {"notes": ["In this method it is a semimetal, whose few free carriers depend on how the Fermi level is smeared. Their plasma energy comes out about 1.0 eV (1.1 across c and 0.5 along c), which is too rough to count as a value, and the plasmon gets none either.", "Up to 8 eV, the mean ε₂ of the transitions between bands has local peaks of 2.5 at 2.1 eV, 3.1 at 4.5 eV, 3.1 at 5.4 eV and 3.2 at 6.6 eV. It first reaches 1 at 0.91 eV.", "At 633 nm, depending on the polarisation, it reflects 20% across c and 13% along c, a contrast of 7 points.", "The absorption of a small sphere of it in water has no strong, clear peak between 0.5 and 5 eV, but rises to 22 μm² per μm³ by 5 eV. The sphere's plasmon needs ε₁ near −3.5 and a small ε₂.", "From 0.3 eV, the lowest energy that is looked at, to 0.35 eV the crystal is hyperbolic: ε₁ is negative for one polarisation and positive for another, and in both larger in size than ε₂. The loss matters least at 0.30 eV, where ε is −5.9 + 4.2i across c and 3.0 + 1.1i along c. Its upper end is set by the negative ε₁, and just beyond it ε is −2.3 + 2.5i across c.", "The remaining notes are on the crystal's structure and ground state.", "The ground state's bands, in r²SCAN, touch or overlap only slightly, and that functional can close a real gap."]}, "run_times": {"this_property": ["r²SCAN single point with independent-particle optics (11 atoms, 288 k-points, 77 empty bands, k·p interpolation between the k-points): 31 min on 4 vCPUs (Intel Xeon)."]}}